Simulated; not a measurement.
{"formula": "Ba3MgSb2O9", "space_group": "P6_3/mmc", "property": "the electronic and static permittivities, Born charges and optical vibrations at Γ", "method": {"name": "the dielectric response, starting from the crystal as relaxed in r²SCAN+D4", "program": "our DFT code", "run_in": "r²SCAN+D4", "as_run": ["Our DFT code calculated the response to a field by perturbation theory in r²SCAN, and the vibrations at Γ from displacements in r²SCAN+D4, for the relaxed crystal."], "by_quantity": ["birefringence: r²SCAN, of the electrons alone, at long wavelengths; in size", "electronic permittivity: r²SCAN", "refractive index: r²SCAN, of the electrons alone, at long wavelengths"], "in_general": "Perturbation theory gives the electronic permittivity and, except in most magnets, the Born charges. Where it can't take the ground state's functional, another stands in. Harmonic vibrations give the ions' part. Against measurements, r²SCAN's electronic permittivity was typically 5% off (HSE06's 2%), at worst 31% high or 66% low, and the top frequency 3%. Across 120 crystals, r²SCAN's static permittivity was typically 4% off below 20, and 21% above. Our DFT code gives the electrons' response and force constants. A repeat uses VASP. Our own scripts take slopes where runs give only forces or Berry phases, impose symmetry and sum rules, find the modes, and apply Gonze and Lee's formulas."}, "notes": ["Our DFT code calculated the response to a field by perturbation theory in r²SCAN, and the vibrations at Γ from displacements in r²SCAN+D4, for the relaxed crystal."], "structure": {"cell": {"a": 5.842, "c": 14.422}, "sites": [["Ba", "2b", 0, 0, 0.25], ["Ba", "4f", "1/3", "2/3", 0.0892], ["Mg", "2a", 0, 0, 0], ["Sb", "4f", "1/3", "2/3", 0.6511], ["O", "6h", 0.518, 0.036, 0.25], ["O", "12k", 0.1689, 0.3378, 0.5836]], "relaxed_in": "r²SCAN+D4", "starting_structure": "a measured one from the Crystallography Open Database"}, "values": {"electronic_permittivity": "3.7 (in r²SCAN)", "static_permittivity": 16.8, "refractive_index": "1.922 (in r²SCAN)", "birefringence": "0.028 (in r²SCAN)", "lowest_optical_vibration_at_Γ_in_cm⁻¹": 57, "highest_vibration_at_Γ_without_the_longitudinal_shift_in_cm⁻¹": 775, "highest_vibration_at_Γ_with_the_longitudinal_shift_in_cm⁻¹": 775}, "notes_on_the_results": {"notes": ["Electronic permittivity ε∞, with the ions held: 3.66 in the plane of a and b and 3.77 along c, with a mean of 3.70. Well below the gap and above the vibrations, the mean gives a refractive index of 1.922, and the birefringence is 0.028, with the higher index for a field along c.", "Born charges in e, as means over directions: Ba1 +2.70, Ba2 +2.82, Mg +2.55, Sb +4.01 (principal values +3.72, +3.72 and +4.59), O1 −2.07 (principal values −2.36, −2.11 and −1.73), O2 −2.12 (principal values −2.58, −1.89 and −1.88).", "Static permittivity, with the ions free and the cell held: 15.4 in the plane of a and b and 19.5 along c, with a mean of 16.8. Of the 13.1 that the ions add to the mean, 4.70 comes from the vibration at 127 cm⁻¹ (kinetic energy 51% Ba, 24% Sb and 23% O), 3.16 from that at 101 cm⁻¹ (50% Ba, 29% Sb and 21% O) and 1.64 from that at 297 cm⁻¹ (69% O and 24% Sb). The polar vibrations' mean frequency, weighted by what each adds and taken over inverse squares, is 137 cm⁻¹.", "Optical vibrations at Γ, without the longitudinal shift, run from 57 to 775 cm⁻¹, and number 87. The lowest one's kinetic energy is 57% Ba, 26% Sb and 16% O, and the highest one's 94% O. With the field that a long polar wave brings, the polar vibrations reach 755 cm⁻¹ at most, so the highest frequency is still the 775 of one that isn't polar."]}, "run_times": {"this_calculation": ["Our DFT code, r²SCAN+D4 finite-difference Γ-point phonons with their ground state (30 atoms, 32 k-points): 2.8 min on 16 vCPUs (Intel Xeon).", "Our DFT code, r²SCAN DFPT permittivity and Born charges with their ground state (30 atoms, 32 k-points, 32-point k-mesh for the density and further k-points of its own for the field's response): 20 s on 16 vCPUs (AMD EPYC).", "Together these used 50 vCPU-minutes."]}}